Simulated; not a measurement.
{"formula": "K2ThP2", "space_group": "P-3m1", "property": "relaxed structure and formation energy", "method": {"name": "r²SCAN+rVV10", "program": "our DFT code", "known_error": "On layered crystals in our tests, it missed measured formation enthalpies by 0.08 eV per atom and volumes by 1.9% on average. Its competing phases and elements may have used any of our builds. Put on one zero, their energies agreed within 0.13 meV per atom in nine of ten, but about one magnetic run in fifty ended in another state."}, "notes": ["A learned potential took the relaxation's first steps, and DFT finished it. No distortion of lower symmetry was looked for, except any that an order of spins or orbitals brings, so the crystal may be unstable against one.", "The values with spin–orbit coupling rest on a further run, with no atom moved. All the others leave it out. In our tests on ThN and ThTe, the coupling raised the formation energy by 0.01 eV per atom in our DFT code, but by 0.06 and 0.03 in VASP.", "The hull is built from a list of measured and predicted phases of these elements, in the same method. Most of those were relaxed by a learned potential and then loosely by DFT, which in a few left the potential's cell as it was.", "In our tests the cohesive energies of Th to Cm missed by up to 1 eV per atom.", "The formation energy is relative to bcc K, fcc Th and black P (measured enthalpies usually start from red P or else from white P, which lies higher).", "Our list of phases has no other structure of this formula, so none was compared.", "Thorium has no stable isotope, so this crystal is radioactive.", "The gap in r²SCAN+rVV10 is typically 20 to 30% too narrow, by our tests."], "caution": "Some of these results are doubtful; see the notes after them.", "values": {"formation_energy_eV_per_atom": -0.898, "energy_above_hull_meV_per_atom": 61, "cohesive_energy_eV_per_atom": 3.96, "band_gap_eV": 1.42, "gap_is_direct": false, "least_direct_gap_eV": 1.55, "density_g_per_cm3": 4.2, "volume_Å3_per_atom": 29.4, "magnetic_order": "none", "formation_energy_with_spin_orbit_eV_per_atom": -0.898, "band_gap_with_spin_orbit_eV": 1.39, "least_direct_gap_with_spin_orbit_eV": 1.53, "dimensions_of_bonding": 2, "is_polar": false, "nearest_neighbours_Å": {"Th–P": 2.98, "K–P": 3.09}, "neighbours": {"K": "3 P at 3.09 Å [KP₃, with angles of 93°; 1 more P at 3.82 Å]", "Th": "6 P at 2.98 Å [ThP₆ octahedron, angles 82 to 98°]", "P": "3 Th at 2.98 Å and 3 K at 3.09 Å"}, "shortest_distances_of_other_pairs_Å": {"K–K": 3.35}, "lowest_mixture_of_other_formulas": [{"formula": "ThP", "space_group": "Fm-3m", "share_of_atoms": 0.4, "formation_energy_eV_per_atom": -1.739, "structure_is_from": "the Materials Project"}, {"formula": "K3P", "space_group": "P6_3/mmc", "share_of_atoms": 0.343, "formation_energy_eV_per_atom": -0.36, "structure_is_from": "the Materials Project"}, {"formula": "K5P4", "space_group": "C2/m", "share_of_atoms": 0.257, "formation_energy_eV_per_atom": -0.547, "structure_is_by_analogy": true}], "energy_above_that_mixture_meV_per_atom": 61}, "structure": {"cell": {"a": 4.479, "c": 8.462}, "sites": [["K", "2d", "1/3", "2/3", 0.3744], ["Th", "1a", 0, 0, 0], ["P", "2d", "1/3", "2/3", 0.8259]], "relaxed_in": "r²SCAN+rVV10", "before_relaxation": {"source": "a calculated one from the Alexandria database", "space_group": "P-3m1", "cell": {"a": 4.411, "c": 11.297}, "sites": [["K", "2d", "1/3", "2/3", 0.2957], ["Th", "1a", 0, 0, 0], ["P", "2d", "1/3", "2/3", 0.8696]]}}, "notes_on_the_results": {"notes": ["The crystal's relaxation moved far from the starting structure.", "Through its 6 P, Th shares edges with 6 Th. That count leaves out K.", "The strongest bonds, judged by their lengths, form layers, and the shortest contact between those is K–K at 3.35 Å.", "No moments survive from a start with parallel spins.", "The band gap is indirect, from a point near k = (0.2, 0.17, 0.48) to M. The least direct gap lies at a point near k = (0, 0.3, 0.47). Here k is in the reciprocal axes of the conventional cell."]}, "run_times": {"relaxation_and_ground_state": ["The learned potential PET-MAD, first guess at the structure, which DFT may not use (5 atoms): 11 s on 4 vCPUs (AMD EPYC).", "Our DFT code, r²SCAN+rVV10 single point, 3 runs (5 atoms): from 6 s (375 k-points) to 16 s (54 k-points, spin-polarised) on 4 vCPUs (Intel Xeon), summing to 29 s.", "Our DFT code, r²SCAN+rVV10 relaxation (5 atoms, 243 k-points, 21 steps): 34 s on 16 vCPUs (Intel Xeon).", "Our DFT code, r²SCAN+rVV10 relaxation (5 atoms, 75 k-points, 4 steps): 7 s on 4 vCPUs (Intel Xeon).", "Our DFT code, r²SCAN+rVV10 single point with band energies, 3 runs (5 atoms, 75 k-points): from 8 s (bands at 71 k-points) to 12 s (bands at 78 k-points) on 4 vCPUs (Intel Xeon), summing to 29 s.", "Our DFT code, r²SCAN+rVV10+SOC single point with band energies (5 atoms, 75 k-points, bands at 11 k-points): 10 s on 4 vCPUs (Intel Xeon).", "Together these used 15 vCPU-minutes."]}}